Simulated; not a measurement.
{"formula": "C9H7ClN2O2", "space_group": "P-1", "property": "Bader charges", "method": {"name": "r²SCAN+rVV10, with Bader's analysis of an all-electron density by linearised augmented plane waves (LAPW), on the structure that was relaxed by PAW", "program": "dft", "known_error": "We give no figure for the error by LAPW, which is used since the crystal has a C–C bond under 1.3 Å. How the electrons of a short C–C bond, triple or double, are divided between its two carbons is sensitive to the method and the basis, so those carbons' own charges are less sure than an element's mean."}, "notes": ["Sites are numbered by element in the order of the structure's list, and are given only where an element's atoms differ by 0.05 e or more.", "A Bader charge is not an oxidation state: in a salt it's usually smaller, and in an alloy it also counts how the atoms share the space.", "Our own script averages the atoms' charges, and gives any maximum of the density on a bond between two like atoms of a non-metal or metalloid to those atoms."], "caution": "The crystal's structure or ground state is in some doubt; see the notes after the results.", "values": {"mean_charges_e": {"C": 0.13, "H": 0.16, "O": -0.54, "N": -0.47, "Cl": -0.25}, "charges_of_unlike_sites_e": {"C1": 0.57, "C2": 0.33, "C3": 0.0, "C4": 0.02, "C5": -0.39, "C6": 0.47, "C7": 0.05, "C8": 0.03, "C9": 0.08, "H1": 0.07, "H2": 0.07, "H3": 0.2, "H4": 0.11, "H5": 0.51, "H6": 0.09, "H7": 0.08, "N1": 0.29, "N2": -1.24}, "mean_basin_volumes_Å3": {"C": 11.0, "H": 5.3, "O": 15.3, "N": 9.8, "Cl": 30.5}}, "structure": {"cell": {"a": 5.966, "b": 8.255, "c": 10.131, "alpha": 114.44, "beta": 95.24, "gamma": 97.87}, "sites": [["C", "2i", 0.0032, 0.3349, 0.2928], ["C", "2i", 0.0334, 0.7433, 0.6069], ["C", "2i", 0.1868, 0.7, 0.8165], ["C", "2i", 0.2291, 0.3006, 0.9231], ["C", "2i", 0.2346, 0.4021, 0.0499], ["C", "2i", 0.2404, 0.5258, 0.2033], ["C", "2i", 0.2425, 0.8536, 0.6195], ["C", "2i", 0.3904, 0.8089, 0.8287], ["C", "2i", 0.4168, 0.8874, 0.7307], ["H", "2i", 0.114, 0.6122, 0.2096], ["H", "2i", 0.1707, 0.6414, 0.8938], ["H", "2i", 0.2245, 0.2144, 0.8099], ["H", "2i", 0.2597, 0.9117, 0.5421], ["H", "2i", 0.334, 0.458, 0.3784], ["H", "2i", 0.4088, 0.6149, 0.2476], ["H", "2i", 0.4685, 0.1667, 0.086], ["O", "2i", 0.0988, 0.2163, 0.5953], ["O", "2i", 0.333, 0.3754, 0.5232], ["N", "2i", 0.141, 0.2839, 0.5098], ["N", "2i", 0.2032, 0.437, 0.2989], ["Cl", "2i", 0.3263, 0.9697, 0.2466]], "relaxed_in": "r²SCAN+rVV10", "starting_structure": "a measured one from the Crystallography Open Database"}, "ground_state": {"method": "r²SCAN+rVV10", "program": "dft", "energy_above_hull_meV_per_atom": 522, "magnetic_order": "none"}, "notes_on_the_results": {"notes": ["The DFT code warned that the density is so flat near the carbons of a short C–C bond that a maximum could easily appear or vanish there, and that even a small error or strain could then change such an atom's charge by over 1 e.", "The basins leave out 2% of the cell, where the density is under 0.001 electrons per bohr³.", "The remaining notes are on the crystal's structure and ground state.", "Its volume ends 7% smaller than in the measured structure from which it began. The calculation leaves out thermal and zero-point expansion.", "In our tests on crystals of molecules, so narrow a gap in r²SCAN+rVV10 was typically 25 to 40% narrower than HSE06's, which may itself be too narrow."]}, "run_times": {"this_property": ["r²SCAN+rVV10 all-electron LAPW single point with Bader charges (42 atoms, 96 k-points): 5.5 min on 16 vCPUs (Intel Xeon)."]}}